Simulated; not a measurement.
{"formula": "Cr2MnCo", "space_group": "Pmmm", "property": "plasma frequency and Fermi velocity", "method": {"name": "r²SCAN", "program": "The DFT code and BoltzTraP2 26.3.1", "known_error": "In our tests on 28 metals, its plasma frequencies missed the measured ones by 13% in the median and were mostly too high, most of all in the magnets Fe and FeSn, at 1.7 and 2.6 times the measured."}, "notes": ["BoltzTraP2 interpolated the bands from 1676 irreducible k-points. The sums over the Fermi surface are at 300 K, without spin–orbit coupling. The plasma frequency is Drude's, unscreened. All electrons are taken to have one mean free path λ, which isn't calculated. Correlations that make electrons heavier are left out.", "These are the figures of the magnetic order that is given, and can change much with that order.", "The remaining notes are on the crystal's structure and ground state.", "r²SCAN puts the magnetic metals Cr, Fe and Co too low in energy beside many of their compounds, so one that has been made can seem unstable, most of all where that element is among its competing phases.", "r²SCAN can give a metal moments that are too large, or that the real one lacks, and can choose the wrong order.", "r²SCAN's large moments on Cr made several metals' volumes over 5% too large in our tests."], "structure": {"cell": {"a": 2.958, "b": 4.056, "c": 4.12}, "sites": [["Cr", "1a", 0, 0, 0], ["Cr", "1f", 0.5, 0.5, 0], ["Mn", "1d", 0.5, 0, 0.5], ["Co", "1g", 0, 0.5, 0.5]], "relaxed_in": "r²SCAN", "starting_structure": "a calculated one from the Alexandria database"}, "values": {"plasma_frequency_eV": 2.91, "rms_fermi_velocity_1e5_m_per_s": 2.96, "resistivity_times_mean_free_path_1e-16_ohm_m2": 19.6, "lowest_plasma_frequency_eV": 2.57, "highest_plasma_frequency_eV": 3.11, "resistivity_times_mean_free_path_along_best_axis_1e-16_ohm_m2": 17.5, "resistivity_times_mean_free_path_along_worst_axis_1e-16_ohm_m2": 25.4, "spin_polarisation_of_current_percent": 49}, "ground_state": {"method": "r²SCAN", "program": "dft", "energy_above_hull_meV_per_atom": 83, "magnetic_order": "ferrimagnetic"}, "notes_on_the_results": {"notes": ["The plasma frequency is 3.11 eV along c, 3.04 along a and 2.57 along b, with a root mean square of 2.91.", "The resistivity times λ is 17.5 × 10⁻¹⁶ Ω m² along a, 17.6 along c and 25.4 along b, with a harmonic mean of 19.6.", "The mean plasma frequency is 2.51 eV for the majority spin and 1.47 eV for the minority spin, which add in squares. In these sums the two spins have 0.41 and 0.04 states per eV and atom, with root-mean-square velocities of 2.69 and 4.82 × 10⁵ m/s. With one relaxation time, the current's spin polarisation is 49%, in favour of the majority spin."]}, "run_times": {"this_property": ["r²SCAN single point with band energies, 6 runs (4 atoms, 4,224 k-points, spin-polarised): from 10 s (bands at 648 k-points) to 20 s (bands at 246 k-points) on 16 vCPUs (AMD EPYC), summing to 98 s.", "BoltzTraP2, band interpolation and Boltzmann transport, 3 runs (4 atoms, 12 bands): from 8 s (246 irreducible k-points) to 17 s (1,676 irreducible k-points) on 4 vCPUs, summing to 33 s.", "Together these used 28 vCPU-minutes."]}}